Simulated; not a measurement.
{"formula": "NiPd3Zn4", "space_group": "I4/mmm", "property": "optical response and colour of a metal", "method": {"name": "r²SCAN", "program": "dft", "known_error": "In our tests on 21 metals, its reflectance near 633 nm missed the measured one by 4 percentage points in the median, but by 19 to 28 in copper, TiN and AuAl₂, and in an earlier test by 38 in VN."}, "notes": ["The spectrum is that of independent particles, without local fields or spin–orbit coupling. The free electrons' damping isn't calculated, but taken as 0.1 eV. The transitions between bands are smeared by 0.1 eV, and their lifetimes, which would smooth peaks and dips, are left out.", "A reflectance is a flat surface's at normal incidence, and the colour is that of its mirror reflection in daylight. They and ε are means over polarisations. The film is free-standing and has that mean ε, and the sunlight is AM1.5G. The sphere is far smaller than the wavelength, and a value for a range is a mean over photon energy.", "The lowest plasmon is taken as the first energy at which ε₁ rises through zero with an ε₂ under 2, or under 5 if that zero is sharp. The strongest peak of energy loss can lie far higher. Over 8 eV ε₁ often grazes zero, so the plasmon can be many eV wide, and another zero could have counted. Its energy hasn't been tested against measurement."], "structure": {"cell": {"a": 4.315, "c": 11.497}, "sites": [["Ni", "2a", 0, 0, 0], ["Pd", "2b", 0, 0, 0.5], ["Pd", "4e", 0, 0, 0.2457], ["Zn", "8g", 0, 0.5, 0.1207]], "relaxed_in": "r²SCAN", "starting_structure": "a calculated one from the Alexandria database"}, "values": {"unscreened_plasma_energy_of_free_electrons_eV": 6.77, "least_unscreened_plasma_energy_over_polarisations_eV": 5.51, "polarisation_of_plasmon_and_onset": "across c", "lowest_plasmon_eV": 12.24, "interband_onset_eV": null, "reflectance_percent": {"450 nm": 50, "550 nm": 58, "633 nm": 61, "650 nm": 61}, "permittivity_at_633_nm": {"ε1": -6.8, "ε2": 13}, "interband_ε2": {"0.5 eV": 38, "0.75 eV": 18, "1 eV": 13, "1.25 eV": 12, "1.5 eV": 11, "2 eV": 13, "3 eV": 8.4, "5 eV": 7.2}, "plasmonic_quality_−ε1/ε2_at_633_nm": 0.51, "colour_CIELAB": {"L*": 80, "a*": -1, "b*": 6, "C*": 6}, "sunlight_absorbed_by_an_opaque_piece_percent": 33, "daylight_through_a_10_nm_film_percent": 33, "width_of_hyperbolic_range_eV": 0.0, "absorption_of_a_small_sphere_in_water_um2_per_um3": {"400 to 700 nm": 25, "700 to 1350 nm": 5.5}, "mean_interband_ε2_from_800_to_2500_nm": 16}, "ground_state": {"method": "r²SCAN", "program": "dft", "energy_above_hull_meV_per_atom": 32, "magnetic_order": "none"}, "notes_on_the_results": {"notes": ["The free electrons' plasma energy is 6.77 eV (7.3 across c and 5.5 along c). The plasmon is given for light polarised across c, where the crystal conducts best. That polarisation's ε₁ first rises through zero at 3.96 eV, but with an ε₂ of 5.6 that is too damped to count as a plasmon. The lowest zero that is sharp, or has little loss, is the plasmon at 12.24 eV.", "Up to 8 eV, the mean ε₂ of the transitions between bands has a local peak of 7.5 at 4.8 eV. For light polarised across c, the ε₂ of the transitions between bands is already over 1 at 0.3 eV, the lowest energy that is looked at, so no onset is given. A clear window, in which it stays under 1 just above the plasmon, is looked for only where the plasmon lies under 5 eV.", "At 633 nm, depending on the polarisation, it reflects 63% across c and 56% along c, a contrast of 7 points.", "Between 0.5 and 5 eV, a small sphere of it in water absorbs with its most prominent peak at 3.75 eV, where its cross-section for each volume is 58 μm² per μm³ and ε is −1.2 + 5.7i for the polarisation that absorbs most. The sphere's plasmon needs ε₁ near −3.5 and a small ε₂.", "From 4.74 eV to 5.06 eV, ε₁ is negative for one polarisation and positive for another, and that is the widest of several such stretches. But to count as hyperbolic it has to be larger in size than ε₂ in both, and no such range is 0.05 eV wide. Within that stretch it comes nearest at 5.01 eV, where ε is −0.59 + 6.5i across c and 0.90 + 8.5i along c."]}, "run_times": {"this_property": ["r²SCAN single point with independent-particle optics (8 atoms, 576 k-points, 118 bands, k·p interpolation between the k-points): 96 s on 4 vCPUs (AMD EPYC)."]}}